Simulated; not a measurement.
{"formula": "Sb5O7I", "space_group": "P2_1/c", "property": "relaxed structure and ground state", "method": {"name": "r²SCAN+D4", "program": "dft", "in_general": "The crystal is relaxed with density functional theory in a plane-wave PAW code, using r²SCAN+D4, with spin. That is r²SCAN, a meta-GGA functional, with the D4 correction for dispersion forces. DFT starts from a learned potential's guess (PET-MAD or PET-OMat) where that lies near the starting structure, and from the starting structure too where the guess goes far. A few collinear magnetic orders are tried wherever a moment survives, and the relaxation keeps the starting symmetry unless such an order lowers it. All this is at 0 K, for perfectly ordered crystals, without zero-point energy, spin–orbit coupling or a Hubbard U. D4 adds an attraction between pairs of atoms, whose strength goes by their elements, their numbers of neighbours and their estimated charges, and a term for triples. For many elements the pairs' strength can change abruptly with the number of neighbours, which put steps of up to 40 meV per atom in the energies of their measured crystals as we scaled the cells. Such steps turned up with Be, Na, Mg, K, Ca, Cr, Mn, Fe, Co, Ni, Rb, Sr, Tc, Ru, Pd, In, Sn, Cs, Ba, Eu, Re, Os, Tl and Pb, though seldom with some of them. Smaller ones, of up to about 7 meV per atom, also turned up with some of the other elements, most often Mo and W.", "caveats": ["Spin–orbit coupling, which is left out, may narrow this gap. In our tests on 207 iodides, pooled over methods from PBE and r²SCAN to hybrids and G₀W₀, it took 0.2 eV off the gap in the median, and up to 0.5."]}, "values": {"volume_Å3_per_atom": 19.29, "density_g_per_cm3": 5.61, "formation_energy_eV_per_atom": -1.335, "band_gap_eV": 3.03, "least_direct_gap_eV": 3.04, "magnetic_order": "none"}, "structure": {"cell": {"a": 6.803, "b": 12.732, "c": 13.531, "beta": 121.15}, "sites": [["Sb", "4e", 0.0442, 0.2362, 0.0962], ["Sb", "4e", 0.3269, 0.2412, 0.4336], ["Sb", "4e", 0.3256, 0.5526, 0.0806], ["Sb", "4e", 0.3312, 0.5499, 0.5729], ["Sb", "4e", 0.3457, 0.7435, 0.2589], ["O", "4e", 0.0207, 0.6127, 0.5026], ["O", "4e", 0.0999, 0.6707, 0.0401], ["O", "4e", 0.3385, 0.2486, 0.587], ["O", "4e", 0.4003, 0.6674, 0.496], ["O", "4e", 0.4564, 0.6339, 0.7149], ["O", "4e", 0.4755, 0.6178, 0.0041], ["O", "4e", 0.4827, 0.1396, 0.2779], ["I", "4e", 0.0345, 0.0053, 0.7442]], "relaxed_in": "r²SCAN+D4", "starting_structure": "a measured one from the Crystallography Open Database", "before_relaxation": {"space_group": "P2_1/c", "cell": {"a": 6.772, "b": 12.726, "c": 13.392, "beta": 120.1}, "sites": [["Sb", "4e", 0.0404, 0.2379, 0.0939], ["Sb", "4e", 0.3243, 0.2419, 0.4316], ["Sb", "4e", 0.3278, 0.5523, 0.0819], ["Sb", "4e", 0.3326, 0.5504, 0.5758], ["Sb", "4e", 0.3494, 0.7447, 0.2619], ["O", "4e", 0.0258, 0.6164, 0.5074], ["O", "4e", 0.0916, 0.6661, 0.0389], ["O", "4e", 0.3351, 0.2486, 0.5853], ["O", "4e", 0.4076, 0.6659, 0.4989], ["O", "4e", 0.4617, 0.6346, 0.7175], ["O", "4e", 0.4736, 0.62, 0.0048], ["O", "4e", 0.4847, 0.141, 0.2787], ["I", "4e", 0.0305, 0.0048, 0.746]]}}, "measured": ["Measured at an unlisted temperature: a = 6.772 Å, b = 12.726 Å, c = 13.392 Å and β = 120.10° (Krämer, Acta Crystallographica B 31, 234, 1975; COD 2106366). The relaxed volume is 0.5% larger. In the measured cell, the relaxed fractional coordinates put every atom within 0.08 Å of its measured place."], "notes_on_the_results": {"notes": ["Relaxed Sb₅O₇I: space group P2_1/c, 52 atoms in the primitive cell, 19.29 Å³ per atom, 5.61 g/cm³", "Neighbours: Sb1 and Sb5 have 4 O (3 at 1.95 to 2.08 and 1 at 2.70 to 2.75 Å) [SbO₃ trigonal pyramid; more O from 2.98 Å]. Sb2, Sb3 and Sb4 have 3 O at 1.95 to 2.04 Å [SbO₃ trigonal pyramid]. O1, O5, O6 and O7 have 2 Sb at 1.95 to 2.00 Å (116 to 134° apart). O2 and O4 have 3 Sb (2 at 1.97 to 2.01 and 1 at 2.70 to 2.75 Å, the nearest two 127 to 130° apart). O3 has 3 Sb (1 at 2.04 and 2 at 2.08 Å). I has 4 O at 3.61 to 3.76 Å. The shortest Sb–Sb distance is 3.37 Å.", "The strongest bonds, judged by their lengths, form layers and single I atoms, and the shortest contact between those is O–O at 2.88 Å. That joins two of one kind of part, and not parts of different kinds.", "Formation energy: −1.335 eV per atom, from rhombohedral Sb (space group R-3m), O₂ molecules and solid I₂ (space group Cmce).", "Magnetism: no moments survive from a start with parallel spins.", "Band gap (r²SCAN+D4): 3.03 eV, indirect, from Γ to the zone-boundary point k = (0.5, 0, −1). The least direct gap is 3.04 eV, at Γ. Spin–orbit coupling, which is left out, may narrow this gap. In our tests on 207 iodides, pooled over methods from PBE and r²SCAN to hybrids and G₀W₀, it took 0.2 eV off the gap in the median, and up to 0.5. Here k is in the reciprocal axes of the conventional cell."]}, "run_times": {"this_calculation": ["The learned potential PET-MAD, first guess at the structure, which DFT may not use (52 atoms): 21 s on 4 vCPUs (AMD EPYC).", "r²SCAN+D4 single point (52 atoms, 12 k-points, spin-polarised): 29 s on 16 vCPUs (AMD EPYC).", "r²SCAN+D4 relaxation, 2 runs (52 atoms): 45 s (12 k-points, 9 steps) and 1.7 min (54 k-points, 2 steps) on 16 vCPUs (AMD EPYC).", "r²SCAN+D4 single point with band energies, 2 runs (52 atoms, 12 k-points): 34 s (bands at 27 k-points) and 39 s (bands at 52 k-points) on 16 vCPUs (AMD EPYC).", "Together these used 68 vCPU-minutes."]}}